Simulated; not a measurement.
{"formula": "CaY4Ag5", "space_group": "P4/mmm", "property": "surface energy and work function", "of": {"face": "(1 0 0)", "terminations": ["2 Ag (out of 5 Ag), with CaY4 at 1.81 Å beneath it as cut", "3 Ag (out of 5 Ag), with CaY4 at 1.81 Å beneath it as cut"]}, "method": {"name": "r²SCAN on a slab", "program": "dft", "known_error": "In our r²SCAN tests, work functions were 0.2 eV too low on average and up to 0.7 (37 faces of 16 crystals), and five elements' mean surface energies within 21% of measurement; compounds' are untested."}, "notes": ["The surface stress is rough: in our test on one face of a metal, it went from 0.8 to 1.9 N/m with the mesh and the thickness.", "The cut shares one plane's atoms unevenly between the two sides, and a face that ends in a whole plane can have very different values.", "The cut breaks 24.1 Y–Ag (3.08 to 3.15 Å), 12.1 Ag–Ag (3.52 to 3.64 Å), 6.0 Ca–Ag (3.25 Å), 6.0 Y–Y (3.63 Å) and 1.5 Ca–Ca (3.63 Å) bonds per nm², for the two new faces together.", "The slab's two sides differ, so its energy and stress are their means, and any pair of numbers is in the order of the terminations.", "The slab is bare and stoichiometric. A learned potential (PET-OMat) chose its cut and starting positions, from which r²SCAN relaxed it, with its middle held. A reconstruction may have been missed, and no other thickness was tried."], "values": {"mean_surface_energy_J_per_m2": 1.2, "work_function_eV": [3.69, 3.81], "mean_tensile_surface_stress_averaged_over_directions_N_per_m": 0.4, "outer_atoms_move_out_from_slab_middle_A": [{"Ag": -0.2}, {"Ag": {"least": -0.21, "greatest": -0.01}}]}, "structure": {"cell": {"a": 3.629, "c": 18.29}, "sites": [["Ca", "1a", 0, 0, 0], ["Y", "2g", 0, 0, 0.2023], ["Y", "2g", 0, 0, 0.4012], ["Ag", "1d", 0.5, 0.5, 0.5], ["Ag", "2h", 0.5, 0.5, 0.1089], ["Ag", "2h", 0.5, 0.5, 0.3012]], "relaxed_in": "r²SCAN", "starting_structure": "a calculated one from the Open Quantum Materials Database", "slab": {"atoms": 30, "thickness_A": 10.9, "surface_cell": {"a": 3.63, "b": 18.29, "gamma": 90.0}}}, "ground_state": {"method": "r²SCAN", "program": "dft", "energy_above_hull_meV_per_atom": 6, "magnetic_order": "none"}, "notes_on_the_results": {"notes": ["Another cut of this face gives 1.18 J/m², as the mean of its two sides."]}, "run_times": {"this_property": ["The learned potential PET-OMat, first guess at the structure, which DFT may not use (10 atoms): 9 s on 4 vCPUs (Intel Xeon).", "The learned potential PET-OMat, screening and relaxations of candidate slabs, 3 runs (at most 112 atoms): from 19 s (1 face) to 2.1 min (15 faces) on 16 vCPUs (Intel Xeon), summing to 3.0 min.", "r²SCAN relaxation in a fixed cell, 5 runs (cell with vacuum): from 11 s (10 atoms, 100 k-points, 4 steps) to 2.1 min (30 atoms, 20 k-points, 4 steps) on 16 vCPUs, summing to 4.8 min.", "r²SCAN single point (10 atoms, 225 k-points, cell with vacuum): 51 s on 4 vCPUs (Intel Xeon).", "r²SCAN single point, 8 runs: from 10 s (10 atoms, 900 k-points) to 86 s (30 atoms, 45 k-points, cell with vacuum) on 16 vCPUs, summing to 5.3 min.", "Together these used 3.6 vCPU-hours.", "These runs were for 5 cuts of its faces together."]}}